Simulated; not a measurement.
{"material": "LuNi4P2", "space_group": "P4_2/mnm (136)", "method": "Plane-wave PAW DFT in our DFT code, on a perfect, fully ordered crystal, which may really be disordered, or stable only at another pressure or temperature. The main method, r²SCAN, relaxed it at 0 K within its space group, and searched its primitive cell for a lower electronic or magnetic state. Its Fermi surface is in r²SCAN, PBEsol, LAK (the meta-GGA of Lebeda, Aschebrock and Kümmel), HSE06 and r²SCAN with spin–orbit coupling, all from that structure and any moments, with no further search. Spin–orbit coupling is left out unless it's named. The interpolated bands were cut into sheets at a row of energies, for a thermal mean at 295 K, and Chambers's formula was summed over the electrons' semiclassical orbits on them, without magnetic breakdown. Except in any section on phonons, the scattering isn't calculated. Every state is assumed to have either the same mean free path λ or the same relaxation time, whose size then cancels from the weak-field Hall coefficient. In r²SCAN, PBEsol, LAK, HSE06 and r²SCAN with spin–orbit coupling the sheets are the program's coarser ones, since the run with the usual ones failed. The Hall tensors for assumed scattering in r²SCAN, PBEsol, LAK, HSE06 and r²SCAN with spin–orbit coupling, at 295 K, and any bands' parts of them, come instead from further runs, in which our own code summed the weak-field limit of Chambers's formula over the sheets' triangles, with no orbits. Those sheets were cut at the usual accuracy.", "definitions": "The Hall tensor R is that of E = (R B) × J, and is negative for electrons. Its mean is a third of its trace. The Hall density is 1/|eR|, from that mean, and counts the carriers only for a single round pocket. ρλ is the resistivity times an equal path, and its mean is that of the mean conductivity. The Hall mobility is the size of the mean R over the mean resistivity, so in an anisotropic metal it mixes directions. It's left out where the anisotropy is extreme, or puts it above the mobility for every choice of axes. The ballistic conductance is per area of the named plane. x lies along a, y in the plane of a and b, and z at right angles to both.", "tests": "Our tests, as shares of a Hall tensor's largest component (or of 0.5e-10 m³/C, if that is more), for assumed scattering: in the main method, finer meshes and sheets moved about 4,000 metals' tensors at 0 K by a median 0.3%, about one in 100 by over 10%, and the worst by 56%. Our own sum over the triangles stands in for the orbits where the usual sheets failed, where ρλ differs over tenfold between directions, or where the tensors at 0 and 295 K lie very far apart. In PBEsol, VASP with BoltzTraP2 repeated 131 cells of up to 8 atoms within a median 2.5% for equal paths and 5% for equal times, though a tenth were over about 20% off, and the worst 73%. The finer settings moved the mean transverse magnetoresistance at 100 T nm by a median 0.3% of itself and up to 20%, where it's over 0.001%. HSE06's k-mesh is twice as coarse as the others', and neither it nor the phonons' meshes were tested.", "lab_check": "Our Hall coefficients missed their lab check, which was fixed beforehand for equal paths. In 15 nonmagnetic compounds at room temperature, two of them silicides and none an aluminide, the main method's differed from the measured ones by a median 59%, with one sign wrong, and 5 of 14 elements' signs were wrong too. For equal times the compounds' differed by 57%, with no sign wrong. With the phonons' own scattering they differed by 39%, with no sign wrong, in the 14 that gave a value. Most of the measurements are of films or were read off figures, and three doubtful ones were left out. Other studies of three of our worst misses, which we looked for only afterwards, differ from those used by up to tenfold and lie nearer to ours, so these figures may overstate our errors up to twofold.", "series": ["Crystals in P4_2/mnm with 8 Ni, 4 P and 2 X in the primitive cell: Hall coefficients"], "doubts": ["Some of these results are doubtful; see the notes after them."], "with_the_phonons'_scattering": "Its phonons weren't calculated, so its stability is unchecked too.", "Hall_coefficient_at_295_K_for_assumed_scattering_1e-10_m3_C": {"r²SCAN": {"equal_mean_free_paths": {"field along a": 0.727, "field along c": 5.06, "mean": 2.17}, "equal_relaxation_times": {"field along a": 3.84, "field along c": 8.56, "mean": 5.41}}, "PBEsol": {"equal_mean_free_paths": {"field along a": 0.704, "field along c": 5.87, "mean": 2.43}, "equal_relaxation_times": {"field along a": 3.99, "field along c": 8.66, "mean": 5.55}}, "LAK": {"equal_mean_free_paths": {"field along a": 0.701, "field along c": 5.05, "mean": 2.15}, "equal_relaxation_times": {"field along a": 3.56, "field along c": 8.91, "mean": 5.34}}, "HSE06": {"equal_mean_free_paths": {"field along a": 3.94, "field along c": 6.66, "mean": 4.85}, "equal_relaxation_times": {"field along a": 3.99, "field along c": 9.07, "mean": 5.68}}, "r²SCAN with spin–orbit coupling": {"equal_mean_free_paths": {"field along a": 1.09, "field along c": 5.65, "mean": 2.61}, "equal_relaxation_times": {"field along a": 4.26, "field along c": 9.67, "mean": 6.07}}}, "its_mean_for_equal_paths": {"sign": "All 5 methods with a value have it positive, though they share that assumption.", "range_across_methods_1e-10_m3_C": 2.7, "as_percent_of_their_mean_size": 95.0}, "from_that_mean": {"r²SCAN": {"sign": "as of holes", "Hall_density_1e22_per_cm3": 2.88, "Hall_density_per_atom": 0.356, "Hall_mobility_for_each_nm_of_path_cm2_V_s": 1.32}, "PBEsol": {"sign": "as of holes", "Hall_density_1e22_per_cm3": 2.57, "Hall_density_per_atom": 0.318, "Hall_mobility_for_each_nm_of_path_cm2_V_s": 1.46}, "LAK": {"sign": "as of holes", "Hall_density_1e22_per_cm3": 2.9, "Hall_density_per_atom": 0.359, "Hall_mobility_for_each_nm_of_path_cm2_V_s": 1.3}, "HSE06": {"sign": "as of holes", "Hall_density_1e22_per_cm3": 1.29, "Hall_density_per_atom": 0.159, "Hall_mobility_for_each_nm_of_path_cm2_V_s": 3.16}, "r²SCAN with spin–orbit coupling": {"sign": "as of holes", "Hall_density_1e22_per_cm3": 2.39, "Hall_density_per_atom": 0.296, "Hall_mobility_for_each_nm_of_path_cm2_V_s": 1.5}}, "by_band_in_r²SCAN_for_equal_paths": {"about": "The bands near the Fermi level, upwards in energy, but for those with next to no part. Two that a screw axis sticks together on a face of the zone count as one.", "bands": [{"percent_of_the_conductivity": 25.9, "part_of_the_mean_Hall_coefficient_1e-10_m3_C": 2.19}, {"percent_of_the_conductivity": 59.9, "part_of_the_mean_Hall_coefficient_1e-10_m3_C": 3.17}, {"percent_of_the_conductivity": 14.2, "part_of_the_mean_Hall_coefficient_1e-10_m3_C": -3.19}]}, "magnetoresistance": {"about": "The rise of the resistivity in a field, in % and to no finer than 0.001, for equal paths. It depends only on the field times the path. A mean is over fields and currents along x, y and z. These values have no lab check.", "transverse_mean": {"r²SCAN": {"100 T nm": 3.5, "1000 T nm": 65.0}, "PBEsol": {"100 T nm": 3.3, "1000 T nm": 66.0}, "LAK": {"100 T nm": 3.4, "1000 T nm": 64.0}, "HSE06": {"100 T nm": 2.7, "1000 T nm": 53.0}, "r²SCAN with spin–orbit coupling": {"100 T nm": 3.8, "1000 T nm": 80.0}}, "longitudinal_mean": {"r²SCAN": {"100 T nm": 1.6, "1000 T nm": 24.0}, "PBEsol": {"100 T nm": 1.7, "1000 T nm": 25.0}, "LAK": {"100 T nm": 1.6, "1000 T nm": 23.0}, "HSE06": {"100 T nm": 1.2, "1000 T nm": 18.0}, "r²SCAN with spin–orbit coupling": {"100 T nm": 1.3, "1000 T nm": 18.0}}, "in_r²SCAN_at_100_T_nm": {"field along x": {"current along x": 1.9, "current along y": 4.4, "current along z": 2.0}, "field along y": {"current along x": 4.4, "current along y": 1.9, "current along z": 2.0}, "field along z": {"current along x": 4.0, "current along y": 4.0, "current along z": 1.1}}}, "Fermi_surface": {"r²SCAN": {"rho_lambda_1e-16_ohm_m2": {"along a": 19.3, "along c": 12.8, "mean": 16.5}, "mean_speed_1e5_m_s": 2.64, "ballistic_conductance_1e15_S_m2": {"(001)": 0.53, "(100)": 0.4, "(110)": 0.421, "(101)": 0.512, "(111)": 0.496}}, "PBEsol": {"rho_lambda_1e-16_ohm_m2": {"along a": 20.1, "along c": 12.4, "mean": 16.7}, "mean_speed_1e5_m_s": 2.54, "ballistic_conductance_1e15_S_m2": {"(001)": 0.536, "(100)": 0.386, "(110)": 0.406, "(101)": 0.515, "(111)": 0.499}}, "LAK": {"rho_lambda_1e-16_ohm_m2": {"along a": 19.0, "along c": 13.2, "mean": 16.6}, "mean_speed_1e5_m_s": 2.61, "ballistic_conductance_1e15_S_m2": {"(001)": 0.521, "(100)": 0.401, "(110)": 0.425, "(101)": 0.505, "(111)": 0.489}}, "HSE06": {"rho_lambda_1e-16_ohm_m2": {"along a": 14.5, "along c": 17.2, "mean": 15.3}, "mean_speed_1e5_m_s": 3.75, "ballistic_conductance_1e15_S_m2": {"(001)": 0.445, "(100)": 0.496, "(110)": 0.509, "(101)": 0.466, "(111)": 0.474}}, "r²SCAN with spin–orbit coupling": {"rho_lambda_1e-16_ohm_m2": {"along a": 21.1, "along c": 12.9, "mean": 17.4}, "mean_speed_1e5_m_s": 2.54, "ballistic_conductance_1e15_S_m2": {"(001)": 0.516, "(100)": 0.37, "(110)": 0.388, "(101)": 0.497, "(111)": 0.48}}}, "at_0_K": {"Hall_coefficient_1e-10_m3_C": {"r²SCAN": {"equal_mean_free_paths": {"field along a": 4.66, "field along c": 13.8, "mean": 7.7}, "equal_relaxation_times": {"field along a": 6.53, "field along c": 13.3, "mean": 8.79}}}, "largest_change_of_a_component_with_finer_meshes_and_sheets_in_r²SCAN": {"equal_mean_free_paths": {"1e-10_m3_C": 0.022, "percent_of_the_largest_component": 0.2}, "equal_relaxation_times": {"1e-10_m3_C": 0.007, "percent_of_the_largest_component": 0.1}}}, "copper_calculated_likewise": {"Hall_coefficient_at_295_K_1e-10_m3_C": {"with_the_phonons'_scattering": {"r²SCAN": -0.399, "PBEsol": -0.389, "RPBE": -0.477}, "equal_mean_free_paths": {"r²SCAN": -0.357, "PBEsol": -0.358, "LAK": -0.35, "HSE06": -0.375}, "equal_relaxation_times": {"r²SCAN": -0.452, "PBEsol": -0.453, "LAK": -0.444, "HSE06": -0.472}}, "transverse_magnetoresistance_at_100_T_nm_percent": {"r²SCAN": 0.027, "PBEsol": 0.027, "LAK": 0.027, "HSE06": 0.028}}, "structure_in_r²SCAN": {"conventional_cell": {"lengths_A": [6.9926, 6.9926, 3.5454], "angles_deg": [90.0, 90.0, 90.0]}, "primitive_vectors_A": [[6.9926, 0.0, 0.0], [0.0, 6.9926, 0.0], [0.0, 0.0, 3.5454]], "fractional_sites": [["Lu", 0.0, 0.0, 0.0], ["Lu", 0.5, 0.5, 0.5], ["Ni", 0.1656, 0.5829, 0.0], ["Ni", 0.8344, 0.4171, 0.0], ["Ni", 0.9171, 0.6656, 0.5], ["Ni", 0.0829, 0.3344, 0.5], ["Ni", 0.3344, 0.0829, 0.5], ["Ni", 0.6656, 0.9171, 0.5], ["Ni", 0.5829, 0.1656, 0.0], ["Ni", 0.4171, 0.8344, 0.0], ["P", 0.2794, 0.2794, 0.0], ["P", 0.7206, 0.7206, 0.0], ["P", 0.2206, 0.7794, 0.5], ["P", 0.7794, 0.2206, 0.5]]}, "notes_on_the_results": {"doubts": ["In HSE06 the program warned of a possible lower state, with a gap or unpaired spins, though true metals can get that warning too. None was searched for."]}, "run_times": ["r²SCAN relaxation of the crystal, with a search for lower electronic states, in our DFT code (14 atoms): 165 s on 32 vCPUs (Intel Xeon).", "r²SCAN Fermi sheets at 295 K, with their orbits in a magnetic field, in our DFT code, in which at least one calculation stopped for want of memory: 77 s on 16 vCPUs (AMD EPYC).", "r²SCAN Fermi sheets at 295 K, with their orbits in a magnetic field, in our DFT code (14 atoms): 49 s on 16 vCPUs (AMD EPYC).", "r²SCAN Fermi sheets at 0 K, with their orbits in a magnetic field, in our DFT code, 2 runs (14 atoms): 46 to 138 s each on 16 vCPUs (Intel Xeon).", "PBEsol Fermi sheets at 295 K, with their orbits in a magnetic field, in our DFT code, in which at least one calculation stopped for want of memory: 82 s on 16 vCPUs (AMD EPYC).", "PBEsol Fermi sheets at 295 K, with their orbits in a magnetic field, in our DFT code (14 atoms): 44 s on 16 vCPUs (AMD EPYC).", "LAK Fermi sheets at 295 K, with their orbits in a magnetic field, in our DFT code, in which at least one calculation stopped for want of memory: 92 s on 16 vCPUs (Intel Xeon).", "LAK Fermi sheets at 295 K, with their orbits in a magnetic field, in our DFT code (14 atoms): 76 s on 16 vCPUs (Intel Xeon).", "HSE06 Fermi sheets at 295 K, with their orbits in a magnetic field, in our DFT code, in which at least one calculation stopped for want of memory: 130 s on 16 vCPUs (AMD EPYC).", "HSE06 Fermi sheets at 295 K, with their orbits in a magnetic field, in our DFT code (14 atoms): 66 s on 16 vCPUs (AMD EPYC).", "r²SCAN with spin–orbit coupling Fermi sheets at 295 K, with their orbits in a magnetic field, in our DFT code, in which at least one calculation stopped for want of memory: 435 s on 16 vCPUs (Intel Xeon).", "r²SCAN with spin–orbit coupling Fermi sheets at 295 K, with their orbits in a magnetic field, in our DFT code (14 atoms): 307 s on 16 vCPUs (Intel Xeon).", "r²SCAN Fermi sheets at 295 K, for the sum over their triangles, in our DFT code (14 atoms): 389 s on 16 vCPUs (AMD EPYC).", "PBEsol Fermi sheets at 295 K, for the sum over their triangles, in our DFT code (14 atoms): 636 s on 16 vCPUs (Intel Xeon).", "LAK Fermi sheets at 295 K, for the sum over their triangles, in our DFT code (14 atoms): 876 s on 16 vCPUs (Intel Xeon).", "HSE06 Fermi sheets at 295 K, for the sum over their triangles, in our DFT code (14 atoms): 615 s on 16 vCPUs (AMD EPYC).", "r²SCAN with spin–orbit coupling Fermi sheets at 295 K, for the sum over their triangles, in our DFT code, in which at least one calculation stopped for want of memory: 123 s on 16 vCPUs (AMD EPYC).", "r²SCAN with spin–orbit coupling Fermi sheets at 295 K, for the sum over their triangles, in our DFT code (14 atoms): 1,687 s on 32 vCPUs (Intel Xeon)."]}